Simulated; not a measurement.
{"film": "amorphous In–Ga–Zn oxide (In:Ga:Zn = 2:2:1)", "defect": "one F in place of an O", "series": "F atoms in place of O in amorphous In–Ga–Zn oxide (In:Ga:Zn = 2:2:1), from site to site", "method": "Plane-wave PAW DFT in our DFT code, at the one k-point (¼, ¼, ¼) and at the film's own fixed lattice. r²SCAN found the structures, with the middle of a smooth cutoff at 330 eV in the searches and then at 540 eV. HSE06, DD-PBE0 and HISS are single points at those structures, at 510 eV. DD-PBE0 has 1/ε∞ = 0.278 of exact exchange, by the film's calculated ε∞, and HISS is a double range-separated hybrid. An even number of electrons was relaxed without spin, and then tested for a lower magnetic state in r²SCAN, but not in the hybrids. \"HSE06, relaxed\" is no single point, but has each structure converged again in HSE06. At each charge DFT relaxed starting structures about the site. Where a first round of those gave a form of the wanted sort, with an even number of electrons, a learned potential proposed more. The lowest form of that sort was taken, which needn't be the lowest in the cell. Where hops were searched, it then settled, step by step, into any lower minimum that it reaches with its charge kept, either over less than 0.2 eV or, if that minimum is no hop away, by a way no higher than its lowest hop. The film wasn't annealed about it. At +1 it's the ion F⁻ at the chosen O's site, or within 2.5 Å of it. At −1, r²SCAN searched for a form that traps two further electrons on metals, of which one lies within 4.2 Å of that site or of the ion. Where there is none, or the level (+1/−1) lies over the conduction edge, it's a shallow donor as far as this search shows, and any such trap is at most metastable. Its starts had the ion at or beside its site, so that form and level are for an ion that has had no time to diffuse away. Parting into a neutral vacancy and a distant ion is often lower, and is estimated apart, where both were calculated. That adds the vacancy's formation energy to that of the added ion that is its cell's lowest in r²SCAN, with no interaction or barrier. Charge 0 wasn't searched, since all three traps of one electron that we tested gave it to the band in a larger cell. A formation energy has the Fermi level at the same method's conduction edge, counts F from ½F₂ and O from ½O₂ at rest, and has Kumagai and Oba's correction for a charge's images. A level (q/q′) is the Fermi level at which those charges' lowest forms tie. Unless they say otherwise, levels are counted from the same method's conduction edge in the perfect cell, with its atoms at rest, so a positive one is in the band. The valence edge is that cell's highest filled level, and a level under it means that the holes would rather be in the band. Two charges' forms may lie at different places, and what is calculated from both then includes the energy of that move. The edges are from a 2×2×2 mesh through Γ. Electrons that spread over more than a quarter of the atoms are the band's, and give no value. Atoms' charges and spins, lengths and harmonic wavenumbers are r²SCAN's, the last with all but the defect's own atoms held. A free energy adds the ideal gases, those atoms' modes and an O₂'s spin states, less the chosen O's three modes for each O of the film that those atoms include or replace, and no other change in the film's vibrations or edges. To see whether the glass itself had relaxed, each of r²SCAN's forms was undone and relaxed, which can miss a gain. A form one hop away wasn't, and may include one. It's the end of a hop that was recorded, and others may end lower. In, Ga and Zn count as bonded to O, F or N within 2.65, 2.35 and 2.5 Å, and to Cl within 0.35 more. Two anions are bonded within 2.1 Å, or 2.3 with Cl. A metal's count of O leaves out an added O₂. Its bond to O is broken or made if it passes that length by 0.15 Å on both sides. Coordinates are in Å from the middle of the defect's anions, or from the O that has most of a lone hole, as are a form's distances to the chosen site and to other forms. The film's change leaves out any atom that is added or taken out, with its bonds.", "film's_making": "The film is modelled by 8 cubic, periodic and stoichiometric cells of 168 atoms, with no surface and no hydrogen of their own. A learned potential cooled each from a melt, at 10 K/ps from 1,900 to 700 K, at no pressure. r²SCAN relaxed the cells to zero pressure, though a cube keeps a shear stress of about 1 GPa, and aged them: it put a vacancy (neutral, and +2) or a proton at each O, or a hydride beside each metal atom, relaxed, undid that and relaxed again, and kept any form that was over 0.04 eV lower with no O–O or metal–metal bond. A wider search can still find lower ones. A sputtered or ALD film isn't made so, and its structure may differ.", "known_errors": "At 30 sites of ten such defects in three compositions, r²SCAN's search was repeated with up to twice the starts and other random shakes. Of their 55 forms, 51 kept their energy within 0.05 eV. The other four differed by 0.3 to 0.5 eV (20 to 35% of r²SCAN's mean gap), two each way, so a search can miss a lower form. The two that fell were among the five traps beside F or Cl, so the level (+1/−1) may well be too high, there by 0.15 eV. In cells four times as large, relaxed again in r²SCAN at the lower cutoff and with no new search, 55 formation energies moved by 0.13 eV, and 39 levels by 0.12 (root mean squares; both about 9% of that gap). Those of charged added O, of two holes and of two trapped electrons moved by up to 0.5. At the same structures, 16 r²SCAN levels differed in VASP by 0.04 eV, and 47 formation energies by 0.08 (root mean squares; 3 and 6% of that gap). From each method's conduction edge, 27 two-electron levels of added O, and of N, F or Cl in an O's place, lay on average 0.60 eV higher in r²SCAN than in the RPA with G₀W₀'s edge, and 0.42 higher in HSE06 (20 and 14% of G₀W₀'s gap). DD-PBE0's and HISS's differed from the RPA's by 2 and 4% of it (root mean squares).", "lab_check": "No energy or level of this defect in an amorphous film was compared with a measurement, so those and their trends with composition are unchecked. In crystals, the enthalpies of making ZnF₂ and GaF₃ from their metals' oxides and F₂, with O₂ given off, were compared with measured ones, at 298 K and with r²SCAN's harmonic modes. HSE06's were 2.5% off (0.05 eV for each F; a root mean square), within our bar of 0.2 eV, r²SCAN's and DD-PBE0's 3%, and HISS's 6%. In crystalline In₂O₃ and ZnO, r²SCAN's search found no form that traps further electrons. That agrees with measured films of In₂O₃ and (Mg,Zn)O, in which F is a shallow donor, though most of their F gives no carrier. HSE06's gap of amorphous InGaZnO₄ is 21% under measured ones, and DD-PBE0's and HISS's are 8 to 9% over.", "cell": {"atoms": "In28 Ga28 Zn14 O98", "side_Å": 12.84, "film's_density_g/cm³": 5.88}, "site": "cell 3, site 80 (InGa2), an O that was chosen at random, apart from its cell's others", "that_O_in_the_perfect_film": {"its_metals_(and_how_many_O_each_has)": "Ga at 1.87 Å (4 O), Ga at 1.90 Å (5 O), In at 2.33 Å (6 O)", "Bader_charge_e": -1.33, "electron's_potential_energy_over_the_mean_at_O_eV": 0.05, "atoms_within_3.5_Å_of_it_xyz": "O 0.00 0.00 0.00; Ga -1.21 -0.50 -1.33; Ga 0.55 1.82 0.13; In 1.46 -1.78 -0.36; In -1.31 -1.83 1.41; O -0.02 -1.74 -2.05; O -2.39 -1.55 -0.37; O 1.97 1.61 1.46; O -0.70 2.44 1.56; O 2.05 1.92 -1.03; O -1.95 -0.10 2.40; O -0.52 2.78 -1.28; O 0.24 -2.98 0.84; O 2.70 -1.08 1.21; O -2.00 0.60 -2.53; O 2.90 -0.61 -1.49; Zn -2.00 2.84 -0.06; O -3.22 1.34 -0.03"}, "cell's_gap_eV": {"r²SCAN": 1.36, "HSE06": 2.49, "DD-PBE0": 3.46, "HISS": 3.41, "HSE06, relaxed": 2.51}, "calculated_static_permittivity_in_the_correction": 12.5, "charges": [{"charge": "+1", "starting_structures": "33", "it_is": "a fluoride ion", "its_anions": [{"atom": "F", "its_metals_(and_how_many_O_each_has)": "Ga at 1.94 Å (4 O), Ga at 1.99 Å (4 O), In at 2.54 Å (5 O)", "Bader_charge_e": -0.79}], "from_the_chosen_site_Å": 0.26, "film's_change": {"furthest_move": "In by 1.47 Å", "move_over_0.5_Å": "1 In, 1 Zn and 2 O", "bonds_broken": "1 In–O and 1 Zn–O", "bonds_made": "1 In–O"}, "atoms_within_3.5_Å_xyz": "F 0.00 0.00 0.00; Ga -1.40 -0.69 -1.16; Ga 0.68 1.87 0.17; In 1.44 -2.07 -0.33; O -0.02 -1.76 -1.90; O -0.65 2.23 1.54; O 2.01 1.44 1.48; O -2.81 0.71 -0.12; O 2.11 1.73 -1.01; O -0.46 2.61 -1.25; O -1.85 -0.48 2.48; O 2.60 -1.30 1.24; Zn -1.97 2.48 -0.06; O -2.41 -2.05 -0.45; O -1.95 0.35 -2.56; O 2.88 -0.85 -1.43; O 0.09 -3.24 0.82", "its_own_atoms'_wavenumbers_cm⁻¹": [416, 269, 222], "formation_energy_eV": {"r²SCAN": -1.05, "HSE06": -0.84, "DD-PBE0": -0.45, "HISS": -0.54, "HSE06, relaxed": -0.81}, "of_which_the_images'_correction_in_r²SCAN_eV": 0.1, "to_add_for_a_free_energy_eV": {"against": "1 bar of F₂ and 0.2 bar of O₂"}}, {"charge": "−1", "starting_structures": "46, of which 33 shared their charge with a band, or had no bond to hold it", "it_is": "a fluoride ion, with two electrons trapped near it", "its_anions": [{"atom": "F", "its_metals_(and_how_many_O_each_has)": "Ga at 1.93 Å (4 O), Ga at 1.99 Å (4 O), In at 2.62 Å (5 O)", "Bader_charge_e": -0.8}], "trapped_electrons": {"of_the_highest_filled_level": "In with 3 O has 23% (and gains 0.68 e), Ga with 4 O has 14% (and gains 0.39 e)", "closest_of_those_metals": "In–Ga at 2.81 Å, against 3.48 in the perfect film"}, "from_the_chosen_site_Å": 0.31, "film's_change": {"furthest_move": "O by 1.51 Å", "move_over_0.5_Å": "3 O, 1 In, 1 Zn and 1 Ga", "bonds_broken": "2 In–O and 1 Zn–O", "bonds_made": "1 In–O, 1 Ga–O and 1 Zn–O"}, "atoms_within_3.5_Å_xyz": "F 0.00 0.00 0.00; Ga -1.39 -0.71 -1.13; Ga 0.68 1.87 0.15; O -0.01 -1.78 -1.85; In 1.46 -2.16 -0.31; O -0.67 2.22 1.44; O 2.11 1.67 -1.03; O -2.80 0.66 -0.10; O -0.47 2.59 -1.30; O 2.06 1.57 1.45; O 2.39 -1.29 1.34; O -1.78 -0.54 2.52; Zn -1.96 2.44 -0.09; O -2.39 -2.09 -0.43; O -1.94 0.31 -2.55; O 2.94 -0.90 -1.37; In 3.43 0.33 0.35; O 0.10 -3.40 0.74", "its_own_atoms'_wavenumbers_cm⁻¹": [427, 272, 221], "trapped_electrons'_Kohn–Sham_level_from_the_conduction_edge_eV": {"r²SCAN": -0.03, "HSE06": -0.52, "DD-PBE0": -1.35, "HISS": -0.95, "HSE06, relaxed": -0.74}, "formation_energy_eV": {"r²SCAN": 1.4, "HSE06": 1.25, "DD-PBE0": 0.89, "HISS": 1.16, "HSE06, relaxed": 1.2}, "of_which_the_images'_correction_in_r²SCAN_eV": 0.06, "to_add_for_a_free_energy_eV": {"against": "1 bar of F₂ and 0.2 bar of O₂"}}], "between_the_charges'_forms_in_r²SCAN_Å": {"+1 and −1": 0.0}, "levels_from_the_conduction_edge_eV": {"(+1/−1)": {"r²SCAN": 1.23, "HSE06": 1.05, "DD-PBE0": 0.67, "HISS": 0.85, "HSE06, relaxed": 1.0}}, "stablest_of_these_charges_at_the_conduction_edge,_before_any_hop": {"r²SCAN": "+1", "HSE06": "+1", "DD-PBE0": "+1", "HISS": "+1", "HSE06, relaxed": "+1"}, "those_methods_agree_on_it": true, "notes": ["At charge −1, in r²SCAN, the highest filled level lies over the conduction edge or within 0.3 eV of it, so in a larger cell the band may take its electrons.", "In r²SCAN, HSE06, DD-PBE0, HISS and relaxed HSE06 it's a shallow donor here, unless the ion can leave its site behind, and this form at −1 is at most metastable."], "note_on_the_runs": "A run of rough relaxations has up to four, with the time of all and the steps of the longest.", "run_times": ["rough r²SCAN relaxations of a search, in our DFT code, 39 runs (168 atoms): 155 to 2,121 s each on 4 vCPUs (AMD EPYC, Intel Xeon).", "relaxations with a learned potential, and not DFT (168 atoms): 7 s on one shared H100.", "r²SCAN relaxation and single point, in our DFT code, 5 runs (168 atoms): 226 to 898 s each on 8 vCPUs (AMD EPYC, Intel Xeon).", "single points in HSE06, DD-PBE0, HISS, with the search for lower states, in our DFT code, 2 runs (168 atoms): 41 to 43 s each on one H100.", "HSE06 relaxation and single point, in our DFT code, 2 runs (168 atoms): 24 to 42 s each on one H100.", "r²SCAN force constants by finite differences, in our DFT code, 3 runs (168 atoms): 187 to 241 s each on 8 vCPUs (AMD EPYC).", "the molecule F₂ in each method, with its modes, in our DFT code (2 atoms): 147 s on 8 vCPUs (AMD EPYC).", "the molecule O₂ in each method, in our DFT code (2 atoms): 53 s on one H100.", "rough r²SCAN relaxations of a search, in our DFT code (168 atoms): 45 s on 8 vCPUs (AMD EPYC).", "single points in HSE06, DD-PBE0, HISS, with the search for lower states, in our DFT code (168 atoms): 45 s on one H200.", "HSE06 relaxation and single point, in our DFT code (168 atoms): 24 s on one H200.", "single points in r²SCAN, HSE06, DD-PBE0, HISS, with the search for lower states, in our DFT code (168 atoms): 126 s on one H200.", "single points in HSE06, with the search for lower states, in our DFT code (168 atoms): 35 s on one H200."]}